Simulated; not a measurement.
{"formula": "Ca5(AsO4)3F", "space_group": "P-1", "property": "electric field gradients and quadrupole couplings", "method": {"name": "r²SCAN", "program": "dft", "known_error": "In our tests on 74 crystals, 83 quadrupole couplings of various elements lay typically 10% from the measured ones, and within 25% four times in five, though small ones can be far off."}, "notes": ["The gradients are for atoms at rest. Vzz is the tensor's principal value of largest size. A coupling is the size of eQVzz/h, for the isotope's tabulated quadrupole moment Q (Stone, IAEA, INDC(NDS)-0833, 2021). A site's number counts its element's sites in the structure's order.", "The remaining notes are on the crystal's structure and ground state.", "The gap in r²SCAN is typically 20 to 30% too narrow, by our tests."], "caution": "Some of these results are doubtful; see the notes after them.", "structure": {"cell": {"a": 6.98, "b": 9.558, "c": 9.653, "alpha": 60.55, "beta": 88.09, "gamma": 89}, "sites": [["Ca", "2i", 0.0022, 0.311, 0.3455], ["Ca", "2i", 0.2328, 0.749, 0.2477], ["Ca", "2i", 0.2442, 0.0077, 0.7556], ["Ca", "2i", 0.2665, 0.228, 1.006], ["Ca", "2i", 0.4958, 0.3563, 0.3006], ["As", "2i", 0.2258, 0.6283, 0.9735], ["As", "2i", 0.2631, 0.3891, 0.6303], ["As", "2i", 0.2632, 0.9737, 0.3959], ["O", "2i", 0.0509, 0.7679, 0.8981], ["O", "2i", 0.0515, 0.903, 0.3746], ["O", "2i", 0.0981, 0.2774, 0.7727], ["O", "2i", 0.2188, 0.5186, 0.879], ["O", "2i", 0.2161, 0.5191, 0.1737], ["O", "2i", 0.2116, 0.5877, 0.5324], ["O", "2i", 0.2575, 0.1745, 0.3125], ["O", "2i", 0.2789, 0.3125, 0.5065], ["O", "2i", 0.2956, 0.8757, 0.595], ["O", "2i", 0.4271, 0.9248, 0.2954], ["O", "2i", 0.4364, 0.7278, 0.9141], ["O", "2i", 0.4625, 0.3695, 0.7343], ["F", "2i", 0.2556, 0.9821, 0.0063]], "relaxed_in": "r²SCAN", "starting_structure": "a measured one from the Crystallography Open Database"}, "values": {"sites": {"Ca1": {"Vzz_1e21_V_per_m2": -3.26, "asymmetry": 0.88, "isotope": "43Ca", "quadrupole_coupling_size_MHz": 3.22, "highest_NQR_line_MHz": 0.632}, "Ca2": {"Vzz_1e21_V_per_m2": -2.41, "asymmetry": 0.99, "isotope": "43Ca", "quadrupole_coupling_size_MHz": 2.38, "highest_NQR_line_MHz": 0.456}, "Ca3": {"Vzz_1e21_V_per_m2": 2.18, "asymmetry": 0.94, "isotope": "43Ca", "quadrupole_coupling_size_MHz": 2.15, "highest_NQR_line_MHz": 0.417}, "Ca4": {"Vzz_1e21_V_per_m2": -2.59, "asymmetry": 0.74, "isotope": "43Ca", "quadrupole_coupling_size_MHz": 2.55, "highest_NQR_line_MHz": 0.515}, "Ca5": {"Vzz_1e21_V_per_m2": 3.16, "asymmetry": 0.41, "isotope": "43Ca", "quadrupole_coupling_size_MHz": 3.12, "highest_NQR_line_MHz": 0.656}, "As1": {"Vzz_1e21_V_per_m2": 1.24, "asymmetry": 0.73, "Vzz_axis": "at 43° to its shortest bond (to O)", "isotope": "75As", "quadrupole_coupling_size_MHz": 9.34, "highest_NQR_line_MHz": 5.07}, "As2": {"Vzz_1e21_V_per_m2": 2.55, "asymmetry": 0.44, "Vzz_axis": "at 74° to its shortest bond (to O)", "isotope": "75As", "quadrupole_coupling_size_MHz": 19.2, "highest_NQR_line_MHz": 9.89}, "As3": {"Vzz_1e21_V_per_m2": 2.25, "asymmetry": 0.5, "Vzz_axis": "at 83° to its shortest bond (to O)", "isotope": "75As", "quadrupole_coupling_size_MHz": 16.9, "highest_NQR_line_MHz": 8.81}, "O1": {"Vzz_1e21_V_per_m2": 12.1, "asymmetry": 0.04, "isotope": "17O", "quadrupole_coupling_size_MHz": 7.51, "highest_NQR_line_MHz": 2.25}, "O2": {"Vzz_1e21_V_per_m2": 11.3, "asymmetry": 0.12, "isotope": "17O", "quadrupole_coupling_size_MHz": 7.0, "highest_NQR_line_MHz": 2.09}, "O3": {"Vzz_1e21_V_per_m2": 11.8, "asymmetry": 0.15, "isotope": "17O", "quadrupole_coupling_size_MHz": 7.32, "highest_NQR_line_MHz": 2.19}, "O4": {"Vzz_1e21_V_per_m2": 11.7, "asymmetry": 0.13, "isotope": "17O", "quadrupole_coupling_size_MHz": 7.22, "highest_NQR_line_MHz": 2.16}, "O5": {"Vzz_1e21_V_per_m2": 12.3, "asymmetry": 0.17, "isotope": "17O", "quadrupole_coupling_size_MHz": 7.61, "highest_NQR_line_MHz": 2.27}, "O6": {"Vzz_1e21_V_per_m2": 11.7, "asymmetry": 0.02, "isotope": "17O", "quadrupole_coupling_size_MHz": 7.23, "highest_NQR_line_MHz": 2.17}, "O7": {"Vzz_1e21_V_per_m2": 12.3, "asymmetry": 0.1, "isotope": "17O", "quadrupole_coupling_size_MHz": 7.62, "highest_NQR_line_MHz": 2.28}, "O8": {"Vzz_1e21_V_per_m2": 12.2, "asymmetry": 0.06, "isotope": "17O", "quadrupole_coupling_size_MHz": 7.58, "highest_NQR_line_MHz": 2.27}, "O9": {"Vzz_1e21_V_per_m2": 11.8, "asymmetry": 0.08, "isotope": "17O", "quadrupole_coupling_size_MHz": 7.31, "highest_NQR_line_MHz": 2.19}, "O10": {"Vzz_1e21_V_per_m2": 12.2, "asymmetry": 0.08, "isotope": "17O", "quadrupole_coupling_size_MHz": 7.55, "highest_NQR_line_MHz": 2.26}, "O11": {"Vzz_1e21_V_per_m2": 11.4, "asymmetry": 0.17, "isotope": "17O", "quadrupole_coupling_size_MHz": 7.03, "highest_NQR_line_MHz": 2.1}, "O12": {"Vzz_1e21_V_per_m2": 11.8, "asymmetry": 0.06, "isotope": "17O", "quadrupole_coupling_size_MHz": 7.3, "highest_NQR_line_MHz": 2.19}, "F": {"Vzz_1e21_V_per_m2": -2.47, "asymmetry": 0.04}}}, "ground_state": {"method": "r²SCAN", "program": "dft", "energy_above_hull_meV_per_atom": 0, "magnetic_order": "none"}, "notes_on_the_results": {"notes": ["By Löwdin's projections, As1's p orbital along the axis of Vzz holds 0.68 electrons, and the two across it 0.68 each on average; As2's p orbital along the axis of Vzz holds 0.68 electrons, and the two across it 0.68 each on average; As3's p orbital along the axis of Vzz holds 0.68 electrons, and the two across it 0.68 each on average. These counts move charge from anions to cations, so they compare only between sites with like neighbours, and to about 0.03 electron. In our tests an imbalance of under 0.2 electron followed the gradient poorly.", "Where the asymmetry is near 1, Vzz's sign and axis say little."]}, "run_times": {"this_property": ["r²SCAN single point with electric field gradients (42 atoms, 80 k-points): 27 s on 16 vCPUs (AMD EPYC).", "r²SCAN single point (42 atoms, 80 k-points): 41 s on 16 vCPUs (AMD EPYC).", "Together these used 18 vCPU-minutes."]}}